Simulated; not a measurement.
{"formula": "La6MgGe2Se14", "space_group": "P3", "property": "relaxed structure and formation energy", "method": {"name": "r²SCAN+rVV10", "program": "dft"}, "notes": ["A learned potential took the relaxation's first steps, and DFT finished it. No distortion of lower symmetry was looked for, except any that an order of spins or orbitals brings, so the crystal may be unstable against one.", "The hull is built from a list of measured and predicted phases of these elements, in the same method. Most of those were relaxed by a learned potential and then loosely by DFT, which in a few left the potential's cell as it was.", "A label such as La1 counts that element's sites, in the structure's order.", "Our list of phases has no other structure of this formula, so none was compared.", "The gap in r²SCAN+rVV10 is typically 20 to 30% too narrow, by our tests."], "structure": {"cell": {"a": 10.759, "c": 6.089}, "sites": [["La", "3d", 0.1294, 0.3574, 0], ["La", "3d", 0.3571, 0.2267, 0.4944], ["Mg", "1a", 0, 0, 0.7634], ["Ge", "1b", "1/3", "2/3", 0.4156], ["Ge", "1c", "2/3", "1/3", 0.9076], ["Se", "1b", "1/3", "2/3", 0.7956], ["Se", "1c", "2/3", "1/3", 0.2884], ["Se", "3d", 0.0915, 0.2482, 0.524], ["Se", "3d", 0.1016, 0.5823, 0.2638], ["Se", "3d", 0.2481, 0.159, 0.0045], ["Se", "3d", 0.5199, 0.1012, 0.758]], "relaxed_in": "r²SCAN+rVV10", "before_relaxation": {"source": "a guess, made by putting other elements into another crystal's structure, and relaxing or resizing it with learned potentials", "space_group": "P3", "cell": {"a": 10.799, "c": 6.136}, "sites": [["La", "3d", 0.131, 0.3581, 0], ["La", "3d", 0.3572, 0.2242, 0.4919], ["Mg", "1a", 0, 0, 0.763], ["Ge", "1b", "1/3", "2/3", 0.4146], ["Ge", "1c", "2/3", "1/3", 0.906], ["Se", "1b", "1/3", "2/3", 0.7919], ["Se", "1c", "2/3", "1/3", 0.2843], ["Se", "3d", 0.0932, 0.2483, 0.5278], ["Se", "3d", 0.102, 0.5813, 0.2627], ["Se", "3d", 0.248, 0.1574, 0.0033], ["Se", "3d", 0.5222, 0.1019, 0.7557]]}}, "values": {"formation_energy_eV_per_atom": -1.789, "energy_above_hull_meV_per_atom": 0, "cohesive_energy_eV_per_atom": 4.97, "band_gap_eV": 1.65, "gap_is_direct": false, "least_direct_gap_eV": 1.98, "density_g_per_cm3": 5.74, "volume_Å3_per_atom": 26.54, "magnetic_order": "none", "dimensions_of_bonding": 3, "is_polar": true, "nearest_neighbours_Å": {"Ge–Se": 2.31, "Mg–Se": 2.76, "La–Se": 2.99}, "neighbours": {"La1 and La2": "8 Se at 2.99 to 3.35 Å", "Mg": "6 Se at 2.76 Å [MgSe₆ octahedron, angles 85 to 95°]", "Ge1 and Ge2": "4 Se at 2.31 to 2.37 Å [GeSe₄ tetrahedron, angles 106 to 113°]", "Se1, Se2, Se4 and Se6": "1 Ge at 2.31 to 2.37 Å and 3 La at 3.04 to 3.22 Å", "Se3 and Se5": "1 Mg at 2.76 Å and 4 La at 2.99 to 3.35 Å"}, "shortest_distances_of_other_pairs_Å": {"La–Mg": 3.67, "La–Ge": 3.86}, "lowest_mixture_of_other_formulas": [{"formula": "La6Ge3Se14", "space_group": "P3", "share_of_atoms": 0.667, "formation_energy_eV_per_atom": -1.666, "structure_is_by_analogy": true}, {"formula": "La10Se19", "space_group": "P4_2/n", "share_of_atoms": 0.21, "formation_energy_eV_per_atom": -2.102, "structure_is_from": "the Materials Project"}, {"formula": "MgSe", "space_group": "Fm-3m", "share_of_atoms": 0.087, "formation_energy_eV_per_atom": -1.473, "structure_is_from": "the Materials Project"}, {"formula": "La2Se3", "space_group": "Pnma", "share_of_atoms": 0.036, "formation_energy_eV_per_atom": -2.356, "structure_is_by_analogy": true}], "energy_above_that_mixture_meV_per_atom": -23}, "notes_on_the_results": {"notes": ["Through its 8 Se, each La shares faces with 2 La and 1 Mg, edges with 4 La and 1 Ge, and corners with 6 La, 1 Mg and 2 Ge. Through its 6 Se, Mg shares faces with 6 La, and corners with 6 La. Through its 4 Se, each Ge shares edges with 3 La, and corners with 6 La.", "The formation energy is relative to double hcp La, hcp Mg, diamond Ge and trigonal Se.", "The relaxed crystal is itself among the listed phases, one built by analogy with a form of Sm₆MgGe₂S₁₄.", "No moments survive from a start with parallel spins.", "The band gap is indirect, from Γ to a point near k = (0, 0, 0.36). The least direct gap lies at a point near k = (0, 0, 0.31). Here k is in the reciprocal axes of the conventional cell."], "on_the_method": {"known_error": "On compounds with a large volume per atom in our tests, it missed measured formation enthalpies by 0.06 eV per atom and volumes by 1.7% on average. Its competing phases and elements may have used any of our builds. Put on one zero, their energies agreed within 0.13 meV per atom in nine of ten, but about one magnetic run in fifty ended in another state."}}, "run_times": {"relaxation_and_ground_state": ["The learned potential PET-MAD, first guess at the structure, which DFT may not use (23 atoms): 14 s on 4 vCPUs (Intel Xeon).", "r²SCAN+rVV10 single point, 2 runs (23 atoms): 16 s (72 k-points) and 22 s (18 k-points, spin-polarised) on 16 vCPUs (AMD EPYC).", "r²SCAN+rVV10 relaxation (23 atoms, 18 k-points, 5 steps): 17 s on 16 vCPUs (AMD EPYC).", "r²SCAN+rVV10 single point with band energies, 2 runs (23 atoms, 18 k-points): 20 s (bands at 22 k-points) and 26 s (bands at 33 k-points) on 16 vCPUs (AMD EPYC).", "Together these used 28 vCPU-minutes."]}}